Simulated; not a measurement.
{"formula": "BaZn2SnCl8", "space_group": "P-3", "property": "Bader charges", "method": {"name": "r²SCAN+rVV10, with Bader's analysis of the density", "program": "our DFT code", "known_error": "In our tests on over 100 crystals, our DFT code's and VASP's mean charges of an element differed by 0.01 e in the median, and by about 0.3 e at most, in perchlorates, where our DFT code's match a calculation with all the electrons."}, "notes": ["A Bader charge is not an oxidation state: in a salt it's usually smaller, and in an alloy it also counts how the atoms share the space.", "Our own script averages the atoms' charges, and gives any maximum of the density on a bond between two like atoms of a non-metal or metalloid to those atoms.", "The values leave out spin–orbit coupling.", "The remaining notes are on the crystal's structure and ground state.", "The gap of a halide in r²SCAN+rVV10 is typically 25 to 35% too narrow, by our tests."], "structure": {"cell": {"a": 6.244, "c": 9.534}, "sites": [["Ba", "1a", 0, 0, 0], ["Zn", "2d", "1/3", "2/3", 0.2346], ["Sn", "1b", 0, 0, 0.5], ["Cl", "2d", "1/3", "2/3", 0.9987], ["Cl", "6g", -0.014, 0.3181, 0.2957]], "relaxed_in": "r²SCAN+rVV10", "starting_structure": "a calculated one from the Alexandria database"}, "values": {"mean_charges_e": {"Ba": 1.7, "Zn": 1.16, "Sn": 1.37, "Cl": -0.67}, "mean_basin_volumes_Å3": {"Ba": 29.3, "Zn": 12.2, "Sn": 23.1, "Cl": 30.2}}, "ground_state": {"method": "r²SCAN+rVV10", "program": "our DFT code", "energy_above_hull_meV_per_atom": 68, "magnetic_order": "none"}, "run_times": {"this_property": ["Our DFT code, r²SCAN+rVV10 single point with Bader charges (12 atoms, 150 k-points): 6 s on 16 vCPUs (AMD EPYC)."]}}